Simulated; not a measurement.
{"formula": "Na4MnSc3Te8", "space_group": "R-3m", "property": "band gap", "method": {"name": "HSE06, without phonons or spin–orbit coupling", "program": "dft", "known_error": "In our tests HSE06 left no gap in two magnets that are measured to have one of about 1 eV or more."}, "notes": ["The calculation keeps the crystal's symmetry, so it could miss a gap that needs orbitals or charges to order, or atoms to pair.", "The remaining notes are on the crystal's structure and ground state.", "r²SCAN+rVV10 can give a metal moments that are too large, or that the real one lacks, and can choose the wrong order."], "values": {"band_gap_eV": 0.0}, "structure": {"cell": {"a": 8.354, "c": 22.276}, "sites": [["Na", "3a", 0, 0, 0], ["Na", "9e", 0.5, 0, 0], ["Mn", "3b", 0, 0, 0.5], ["Sc", "9d", 0.5, 0, 0.5], ["Te", "6c", 0, 0, 0.2414], ["Te", "18h", 0.164, 0.836, 0.573]], "relaxed_in": "r²SCAN+rVV10", "starting_structure": "a calculated one from the Alexandria database"}, "ground_state": {"method": "r²SCAN+rVV10", "program": "dft", "energy_above_hull_meV_per_atom": 20, "band_gap_eV": 0.0, "band_gap_with_spin_orbit_eV": 0.0, "magnetic_order": "ferromagnetic"}, "notes_on_the_results": {"notes": ["It isn't counted as a half-metal in HSE06: the minority spin has a gap of 1.51 eV, but the Fermi level lies at or beyond its lower edge.", "The remaining notes are on the crystal's structure and ground state.", "The ground state's Fermi level lies about 0.4 eV below a gap of about 0.7 eV, with 1 hole between them for every 16 atoms."]}, "run_times": {"this_property": ["HSE06 single point with band energies, 2 runs (16 atoms, 50 k-points, bands at 6 k-points, spin-polarised): 2.2 to 3.0 min each on 32 vCPUs (Intel Xeon).", "PBEsol+U single point, 2 runs (16 atoms, 9 k-points, spin-polarised): 8 to 10 s each on 4 vCPUs (Intel Xeon).", "PBEsol+U search for the lowest filling of the orbitals (16 atoms, 9 k-points, spin-polarised, light settings): 9 s on 4 vCPUs (Intel Xeon).", "Together these used 2.8 vCPU-hours."]}}